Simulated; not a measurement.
{"material": "amorphous B₀.₆Si₀.₄O₁.₇ on monolayer MoS₂", "family": "amorphous insulators on monolayer channels", "design": {"channel": "MoS2", "host": "B", "guest": "Si", "share": 0.4, "nitrogen": 0}, "what": "one periodic stack of amorphous B₀.₆Si₀.₄O₁.₇ and monolayer MoS₂, with two interfaces", "formula": "Mo12B30H8O89S24Si20", "method": "A stack is periodic, with one perfect trigonal prismatic sheet of 12 formula units between the two faces of a film of the insulator. The film was melted and quenched alone by the learned potential PET-MAD, with every mass set to 25 u, and four hydrogens on each face, which extra anions balance (two H₂O in an oxide). Restraints kept it within 21 Å, the anions apart, and each hydrogen on an anion near its face. That potential, with D3's dispersion, laid the sheet on the film and set the stack's height. Then r²SCAN+rVV10 relaxed its atoms for up to about eight steps at Γ, and r²SCAN at one other k-point lined up the sheet and the film's middle by the potentials at their atoms. The insulator's edges are medians over 6 cells of the glass alone, which PET-MAD quenched and r²SCAN relaxed. They are from PBE0 with 1/ε∞ of exact exchange, in one snapshot of PET-MAD's zero-point and 300 K vibrations. The sheet is cut from the 2H crystal, as r²SCAN+rVV10 relaxes that. Its edges are the free sheet's in HSE06, each moved as spin–orbit coupling moves r²SCAN's. The code is our DFT code, but for the crystal, the spin–orbit shifts and the glass's ε∞, which are VASP's.", "check_against_measurements": {"summary": "This method failed its check, against 20 barriers for holes by photoemission on MoS₂ and WS₂ of one or more layers. A change of insulator was 1.31 eV off (root mean square), where 0.5 was allowed and predicting no change gives 1.28. The values were 1.0 eV off, and the worst, one each of TiO₂ and ZnO, 2.5 eV. Three changes of channel on silica were 0.95 eV off, against 0.57. Six conduction edges by internal photoemission were from 0.4 eV too low to 1.4 eV too high. These figures are from before hydrogen was tethered to the anions in the melt. The channel's gap, which the barrier for electrons subtracts, is unchecked, as are the density, the permittivity and the bonds.", "properties": {}}, "caveats": ["The barriers rest on the dipoles of the film's faces, which the potential and the assumed amount of hydrogen set, and the standard errors leave that out. The potential feels no long-range field, and nothing keeps a film unpolarised. So a stack's barriers are for the film's middle, between faces whose own can differ by 2 eV. An insulator that is grown on a sheet may meet it quite differently, and its screening of the sheet's gap isn't included.", "A stack has a gap if r²SCAN gives it over 0.3 eV at its one k-point. The others are averaged in, and the mean is unsound if they are the majority.", "By our own rule, a cell is partly crystallised if its cations' strongest Bragg peak is over half a perfect crystal's. Glassy ones have 0.15 to 0.4 of it, and some lie between.", "The hybrid's gaps of these glasses can miss those of real films by about 2 eV either way. Silica's is 9.9 eV against a measured 8.9 (Afanas'ev and Stesmans, 2000).", "The quick quench leaves defects in some films, such as molecules of water, or silicon with under four anions."], "this_stack": {"electron_barrier_ev": 4.557, "hole_barrier_ev": 3.844, "r2scan_gap_at_one_k_point_ev": 1.582}, "mean_of_all_stacks": {"electron_barrier_ev": 3.873, "hole_barrier_ev": 4.527, "percent_with_a_gap": 93.75}, "partly_crystallised": false, "strongest_bragg_peak_of_the_cations": 0.139, "closest_pair_across_without_hydrogen": {"atoms": "S–O", "angstrom": 3.09}, "hydrogens_on_no_anion": 0, "oxygens_with_two_or_more_hydrogens": 0, "silicons_with_under_four_anions": 0, "quench_ps": 14.1, "structure_from_learned_potential": {"lattice_angstrom": [[11.0, 0.0, 0.0], [-5.5, 9.526, 0.0], [0.0, 0.0, 26.999]], "sites_fractional": [["Mo", 0.1748, 0.6647, 0.0571], ["S", 0.8414, 0.3318, 0.0004], ["S", 0.8413, 0.3317, 0.1151], ["Mo", 0.3411, 0.9983, 0.0567], ["S", 0.008, 0.665, 0.9998], ["S", 0.0086, 0.6659, 0.1149], ["Mo", 0.1739, 0.1642, 0.0566], ["S", 0.8414, 0.8315, 0.9996], ["S", 0.8412, 0.8315, 0.1148], ["Mo", 0.3411, 0.4979, 0.0566], ["S", 0.0069, 0.164, 0.9993], ["S", 0.0077, 0.1642, 0.1148], ["Mo", 0.5086, 0.8315, 0.0572], ["S", 0.1741, 0.4978, 0.9992], ["S", 0.1753, 0.498, 0.1143], ["Mo", 0.5074, 0.3312, 0.0573], ["S", 0.174, 0.9976, 0.9992], ["S", 0.1751, 0.9986, 0.1143], ["Mo", 0.6749, 0.665, 0.0572], ["S", 0.3416, 0.3313, 0.9992], ["S", 0.3398, 0.3318, 0.1142], ["Mo", 0.8411, 0.9978, 0.0573], ["S", 0.5089, 0.6651, 0.9997], ["S", 0.5074, 0.664, 0.1144], ["Mo", 0.6742, 0.164, 0.0575], ["S", 0.3419, 0.8314, 0.9994], ["S", 0.3417, 0.8327, 0.1143], ["Mo", 0.8412, 0.4988, 0.0576], ["S", 0.5084, 0.1651, 0.9995], ["S", 0.5068, 0.164, 0.1147], ["Mo", 0.0078, 0.8317, 0.0572], ["S", 0.6741, 0.4979, 1.0], ["S", 0.6744, 0.4991, 0.1148], ["Mo", 0.0082, 0.3308, 0.0572], ["S", 0.6754, 0.9987, 0.9997], ["S", 0.6744, 0.9976, 0.1151], ["O", 0.1562, 0.4161, 0.7428], ["O", 0.4496, 0.7076, 0.4186], ["O", 0.9493, 0.6356, 0.269], ["O", 0.8373, 0.5892, 0.894], ["O", 0.9228, 0.1554, 0.3207], ["O", 0.0724, 0.8136, 0.6579], ["O", 0.4619, 0.276, 0.294], ["O", 0.4342, 0.4649, 0.7359], ["O", 0.331, 0.8242, 0.7935], ["O", 0.8687, 0.2016, 0.5848], ["O", 0.7689, 0.5937, 0.3237], ["B", 0.6813, 0.2418, 0.8569], ["O", 0.4774, 0.7538, 0.2268], ["O", 0.3688, 0.6639, 0.7485], ["B", 0.2781, 0.8326, 0.3943], ["O", 0.3593, 0.2883, 0.8306], ["Si", 0.3068, 0.9342, 0.4905], ["O", 0.5973, 0.8873, 0.3487], ["B", 0.3057, 0.743, 0.752], ["Si", 0.7252, 0.0545, 0.5736], ["O", 0.9605, 0.2876, 0.6753], ["B", 0.5352, 0.4268, 0.626], ["B", 0.0134, 0.8982, 0.8129], ["B", 0.41, 0.12, 0.7153], ["O", 0.1772, 0.7223, 0.3672], ["O", 0.1421, 0.3204, 0.6046], ["B", 0.9506, 0.8125, 0.6633], ["O", 0.8941, 0.0082, 0.2416], ["O", 0.5004, 0.2355, 0.4308], ["O", 0.3394, 0.9084, 0.6369], ["O", 0.5906, 0.4615, 0.3967], ["O", 0.0826, 0.9605, 0.2532], ["B", 0.8182, 0.4671, 0.7601], ["B", 0.5935, 0.0174, 0.4818], ["B", 0.6213, 0.6656, 0.8009], ["Si", 0.5628, 0.9967, 0.3775], ["B", 0.5271, 0.2919, 0.249], ["O", 0.3967, 0.9397, 0.3727], ["B", 0.9584, 0.2173, 0.3663], ["O", 0.3921, 0.3649, 0.6274], ["O", 0.8926, 0.4068, 0.7431], ["B", 0.1975, 0.3492, 0.2509], ["O", 0.3117, 0.5301, 0.6626], ["B", 0.8653, 0.9428, 0.617], ["B", 0.6061, 0.3496, 0.4079], ["O", 0.8684, 0.5488, 0.8019], ["O", 0.7897, 0.3132, 0.8879], ["O", 0.4329, 0.1395, 0.5807], ["O", 0.0265, 0.0258, 0.8015], ["Si", 0.5962, 0.5124, 0.7195], ["O", 0.305, 0.5428, 0.4823], ["O", 0.5954, 0.3831, 0.5924], ["O", 0.1173, 0.8682, 0.8079], ["O", 0.5716, 0.7464, 0.8146], ["O", 0.4231, 0.6414, 0.8825], ["Si", 0.3027, 0.4426, 0.6121], ["O", 0.9644, 0.0681, 0.6377], ["O", 0.6221, 0.0081, 0.4332], ["B", 0.7595, 0.2611, 0.3791], ["B", 0.3425, 0.2806, 0.3047], ["O", 0.2314, 0.8369, 0.538], ["Si", 0.9153, 0.1563, 0.2615], ["Si", 0.9867, 0.3314, 0.7323], ["B", 0.6751, 0.0076, 0.8525], ["O", 0.8898, 0.785, 0.7106], ["O", 0.4532, 0.2054, 0.7562], ["B", 0.8574, 0.6746, 0.2866], ["B", 0.2704, 0.7361, 0.5435], ["B", 0.3424, 0.578, 0.4359], ["B", 0.747, 0.268, 0.255], ["O", 0.3654, 0.0529, 0.8398], ["O", 0.2242, 0.8057, 0.8833], ["O", 0.6554, 0.1501, 0.3526], ["O", 0.2691, 0.0572, 0.4825], ["O", 0.2498, 0.2644, 0.2665], ["B", 0.9503, 0.5173, 0.2869], ["O", 0.6034, 0.0494, 0.6087], ["B", 0.3246, 0.6012, 0.5316], ["O", 0.8787, 0.8273, 0.6256], ["O", 0.6958, 0.0439, 0.5154], ["Si", 0.4709, 0.0629, 0.6241], ["O", 0.2205, 0.7411, 0.7147], ["Si", 0.2612, 0.8873, 0.831], ["O", 0.476, 0.0182, 0.4955], ["O", 0.7054, 0.7395, 0.3946], ["B", 0.2646, 0.2791, 0.862], ["B", 0.9439, 0.9198, 0.2543], ["Si", 0.563, 0.7421, 0.375], ["O", 0.5009, 0.3512, 0.2093], ["O", 0.6165, 0.5283, 0.6611], ["O", 0.5691, 0.8927, 0.8771], ["O", 0.4028, 0.7582, 0.5318], ["O", 0.3073, 0.6907, 0.3035], ["O", 0.2867, 0.282, 0.4477], ["O", 0.0665, 0.2192, 0.391], ["O", 0.2046, 0.6563, 0.2118], ["O", 0.3117, 0.2898, 0.3518], ["O", 0.6453, 0.577, 0.8283], ["O", 0.2495, 0.8309, 0.4427], ["O", 0.6679, 0.6782, 0.7482], ["O", 0.7329, 0.3596, 0.3981], ["Si", 0.3154, 0.5142, 0.7213], ["Si", 0.811, 0.6239, 0.8384], ["O", 0.8397, 0.3865, 0.2801], ["O", 0.5299, 0.6138, 0.3348], ["O", 0.6496, 0.1121, 0.8405], ["O", 0.3757, 0.5351, 0.565], ["O", 0.1768, 0.2707, 0.8915], ["Si", 0.8913, 0.0459, 0.7897], ["Si", 0.3783, 0.2191, 0.4697], ["O", 0.8023, 0.9271, 0.7469], ["O", 0.8824, 0.7922, 0.8274], ["B", 0.1843, 0.6513, 0.3278], ["O", 0.0644, 0.5324, 0.3114], ["O", 0.2782, 0.0039, 0.7157], ["Si", 0.6572, 0.5972, 0.3613], ["O", 0.9291, 0.196, 0.7686], ["O", 0.6179, 0.2434, 0.2419], ["O", 0.2916, 0.4872, 0.2436], ["O", 0.755, 0.9285, 0.5902], ["B", 0.4956, 0.274, 0.5631], ["O", 0.7941, 0.0081, 0.8384], ["O", 0.888, 0.2763, 0.3876], ["O", 0.2752, 0.4808, 0.398], ["O", 0.6961, 0.4523, 0.7385], ["O", 0.1914, 0.5961, 0.5514], ["B", 0.794, 0.8068, 0.7331], ["O", 0.5995, 0.2958, 0.8399], ["O", 0.0589, 0.2913, 0.24], ["Si", 0.2252, 0.8645, 0.6805], ["O", 0.4997, 0.1531, 0.6762], ["O", 0.7842, 0.1709, 0.2416], ["Si", 0.3208, 0.6477, 0.2469], ["Si", 0.2331, 0.3185, 0.3977], ["Si", 0.9864, 0.224, 0.6248], ["O", 0.8484, 0.7856, 0.2685], ["Si", 0.4444, 0.2065, 0.8155], ["B", 0.5195, 0.7596, 0.8601], ["O", 0.4638, 0.3056, 0.5186], ["H", 0.554, 0.78, 0.2496], ["H", 0.1761, 0.7231, 0.2207], ["H", 0.43, 0.3762, 0.2157], ["H", 0.1423, 0.0601, 0.2475], ["H", 0.2915, 0.845, 0.9099], ["H", 0.3903, 0.654, 0.9141], ["H", 0.8051, 0.4048, 0.8975], ["H", 0.843, 0.6495, 0.9209]]}, "structure_after_r2scan": {"lattice_angstrom": [[11.0, 0.0, 0.0], [-5.5, 9.526, 0.0], [0.0, 0.0, 26.999]], "sites_fractional": [["Mo", 0.2207, 0.6799, 0.0544], ["S", 0.8873, 0.3472, 0.9968], ["S", 0.8881, 0.3468, 0.1125], ["Mo", 0.3875, 0.014, 0.0541], ["S", 0.054, 0.68, 0.9968], ["S", 0.0549, 0.6806, 0.1125], ["Mo", 0.2203, 0.1802, 0.0539], ["S", 0.8876, 0.8471, 0.9968], ["S", 0.888, 0.8474, 0.1127], ["Mo", 0.3879, 0.5135, 0.0539], ["S", 0.0529, 0.1792, 0.9964], ["S", 0.0545, 0.1804, 0.1123], ["Mo", 0.5547, 0.8471, 0.0544], ["S", 0.221, 0.5137, 0.996], ["S", 0.2208, 0.5123, 0.1115], ["Mo", 0.5534, 0.3464, 0.0545], ["S", 0.2202, 0.0132, 0.9962], ["S", 0.221, 0.0142, 0.1121], ["Mo", 0.7211, 0.6809, 0.0548], ["S", 0.3875, 0.3466, 0.9961], ["S", 0.3865, 0.3465, 0.112], ["Mo", 0.8875, 0.0138, 0.0546], ["S", 0.5556, 0.6811, 0.9966], ["S", 0.5537, 0.68, 0.1123], ["Mo", 0.7207, 0.1805, 0.0545], ["S", 0.3876, 0.8469, 0.9966], ["S", 0.3876, 0.8474, 0.112], ["Mo", 0.8882, 0.5137, 0.0548], ["S", 0.5544, 0.1806, 0.9964], ["S", 0.5535, 0.1801, 0.1123], ["Mo", 0.0543, 0.8468, 0.0545], ["S", 0.7209, 0.5142, 0.9974], ["S", 0.7206, 0.5133, 0.1125], ["Mo", 0.054, 0.3462, 0.054], ["S", 0.7214, 0.0144, 0.9966], ["S", 0.7206, 0.0136, 0.1125], ["O", 0.1403, 0.4057, 0.7442], ["O", 0.429, 0.7046, 0.4191], ["O", 0.9245, 0.6362, 0.2681], ["O", 0.8453, 0.5748, 0.8895], ["O", 0.9082, 0.1625, 0.3185], ["O", 0.0586, 0.809, 0.6584], ["O", 0.4392, 0.2739, 0.2943], ["O", 0.4213, 0.4607, 0.7373], ["O", 0.3281, 0.8312, 0.7925], ["O", 0.8543, 0.195, 0.5864], ["O", 0.7446, 0.5901, 0.3236], ["B", 0.6925, 0.2306, 0.8557], ["O", 0.489, 0.7338, 0.2346], ["O", 0.3507, 0.6559, 0.7512], ["B", 0.2635, 0.8279, 0.394], ["O", 0.3886, 0.3051, 0.8356], ["Si", 0.2903, 0.9263, 0.4907], ["O", 0.5826, 0.8875, 0.3503], ["B", 0.2946, 0.7418, 0.753], ["Si", 0.7112, 0.0489, 0.5736], ["O", 0.9434, 0.2684, 0.6783], ["B", 0.5201, 0.4242, 0.6265], ["B", 0.0094, 0.8983, 0.8167], ["B", 0.398, 0.1153, 0.7158], ["O", 0.1642, 0.7192, 0.366], ["O", 0.1273, 0.3159, 0.607], ["B", 0.9361, 0.8072, 0.6637], ["O", 0.8681, 0.0064, 0.2413], ["O", 0.4778, 0.2315, 0.4319], ["O", 0.3256, 0.9044, 0.6372], ["O", 0.56, 0.454, 0.3956], ["O", 0.0529, 0.9526, 0.2518], ["B", 0.8065, 0.4613, 0.7583], ["B", 0.5792, 0.0183, 0.482], ["B", 0.6132, 0.6551, 0.803], ["Si", 0.5469, 0.998, 0.3775], ["B", 0.5272, 0.3191, 0.254], ["O", 0.3804, 0.9386, 0.3731], ["B", 0.9392, 0.2228, 0.3643], ["O", 0.3769, 0.3609, 0.6298], ["O", 0.8733, 0.3917, 0.7431], ["B", 0.1784, 0.3379, 0.2505], ["O", 0.2964, 0.5261, 0.6647], ["B", 0.8503, 0.9338, 0.616], ["B", 0.5803, 0.3454, 0.4077], ["O", 0.8684, 0.5573, 0.7958], ["O", 0.8223, 0.3108, 0.8739], ["O", 0.4198, 0.136, 0.5816], ["O", 0.0183, 0.0243, 0.8055], ["Si", 0.5823, 0.506, 0.7202], ["O", 0.2946, 0.5363, 0.4838], ["O", 0.5773, 0.3809, 0.5917], ["O", 0.116, 0.8719, 0.8132], ["O", 0.5575, 0.7298, 0.8173], ["O", 0.4008, 0.6127, 0.881], ["Si", 0.2877, 0.4385, 0.6141], ["O", 0.9518, 0.0583, 0.6363], ["O", 0.6085, 0.0145, 0.4332], ["B", 0.7386, 0.2638, 0.3771], ["B", 0.3158, 0.2694, 0.305], ["O", 0.2154, 0.8289, 0.5384], ["Si", 0.896, 0.1585, 0.2593], ["Si", 0.9701, 0.3185, 0.7346], ["B", 0.6631, 0.9862, 0.8625], ["O", 0.8789, 0.7852, 0.7112], ["O", 0.4417, 0.1998, 0.757], ["B", 0.8305, 0.6718, 0.2858], ["B", 0.2551, 0.7284, 0.5438], ["B", 0.3271, 0.5726, 0.4369], ["B", 0.7301, 0.2736, 0.254], ["O", 0.3668, 0.0569, 0.8421], ["O", 0.2354, 0.8073, 0.8846], ["O", 0.6357, 0.1496, 0.3514], ["O", 0.2497, 0.0472, 0.4832], ["O", 0.2193, 0.2452, 0.2673], ["B", 0.933, 0.5217, 0.2852], ["O", 0.5894, 0.0424, 0.6091], ["B", 0.3109, 0.5957, 0.5327], ["O", 0.8612, 0.8175, 0.6258], ["O", 0.6819, 0.0431, 0.5155], ["Si", 0.4579, 0.0583, 0.6244], ["O", 0.2094, 0.7392, 0.7155], ["Si", 0.263, 0.8913, 0.8332], ["O", 0.4593, 0.0127, 0.4968], ["O", 0.6828, 0.7326, 0.396], ["B", 0.2861, 0.2981, 0.8623], ["B", 0.9152, 0.9155, 0.2534], ["Si", 0.5442, 0.7407, 0.376], ["O", 0.5436, 0.4265, 0.2244], ["O", 0.603, 0.525, 0.6618], ["O", 0.5622, 0.8636, 0.8853], ["O", 0.3884, 0.7526, 0.5329], ["O", 0.2986, 0.6834, 0.3049], ["O", 0.2564, 0.2666, 0.4481], ["O", 0.042, 0.2203, 0.3914], ["O", 0.2302, 0.6632, 0.2093], ["O", 0.2842, 0.2785, 0.3522], ["O", 0.6443, 0.5712, 0.8302], ["O", 0.2356, 0.8236, 0.4428], ["O", 0.6582, 0.6706, 0.75], ["O", 0.7074, 0.3579, 0.397], ["Si", 0.2996, 0.5075, 0.7233], ["Si", 0.8114, 0.6206, 0.8374], ["O", 0.8241, 0.3887, 0.2805], ["O", 0.5105, 0.6148, 0.3345], ["O", 0.6291, 0.0878, 0.8588], ["O", 0.3625, 0.532, 0.5674], ["O", 0.1902, 0.2915, 0.8869], ["Si", 0.8795, 0.039, 0.7946], ["Si", 0.3537, 0.2104, 0.4704], ["O", 0.7901, 0.9195, 0.7521], ["O", 0.8784, 0.7889, 0.8291], ["B", 0.1728, 0.6506, 0.3258], ["O", 0.0526, 0.54, 0.3064], ["O", 0.2649, 0.0013, 0.7156], ["Si", 0.6336, 0.5923, 0.3616], ["O", 0.9125, 0.1873, 0.773], ["O", 0.6009, 0.2525, 0.2428], ["O", 0.2815, 0.4748, 0.2467], ["O", 0.7407, 0.9222, 0.5892], ["B", 0.4757, 0.2696, 0.5635], ["O", 0.7837, 0.9984, 0.8438], ["O", 0.8697, 0.2845, 0.3842], ["O", 0.2602, 0.4754, 0.3992], ["O", 0.6809, 0.4436, 0.7385], ["O", 0.1758, 0.588, 0.5513], ["B", 0.7835, 0.8019, 0.7359], ["O", 0.6158, 0.2856, 0.8342], ["O", 0.0424, 0.2892, 0.237], ["Si", 0.2118, 0.861, 0.6809], ["O", 0.4882, 0.1478, 0.6769], ["O", 0.7668, 0.177, 0.2393], ["Si", 0.3258, 0.6403, 0.2499], ["Si", 0.2091, 0.3106, 0.3983], ["Si", 0.9718, 0.2145, 0.6261], ["O", 0.8173, 0.7816, 0.2682], ["Si", 0.4527, 0.2074, 0.8163], ["B", 0.505, 0.7352, 0.8638], ["O", 0.4351, 0.2972, 0.5199], ["H", 0.5592, 0.7496, 0.2591], ["H", 0.2384, 0.754, 0.2065], ["H", 0.481, 0.462, 0.232], ["H", 0.1144, 0.053, 0.2482], ["H", 0.3066, 0.845, 0.91], ["H", 0.3559, 0.6105, 0.912], ["H", 0.852, 0.4096, 0.8778], ["H", 0.7985, 0.5718, 0.9204]]}, "definitions": "The barrier for holes is the channel's valence edge less the insulator's, and that for electrons is the insulator's conduction edge less the channel's. By our own rule, the glass's valence edge passes over one filled level for every 20 anions, which in oxides usually puts it 0.2 to 0.7 eV under the highest, and with nitrogen can put it further. Its conduction edge passes over up to as many empty levels that are spread over fewer than ten atoms.", "run_times": ["r²SCAN and HSE06 on the channel in our DFT code, 2 runs (3 to 12 atoms): 8 to 30 s each on 16 vCPUs (AMD EPYC, Intel Xeon).", "melt, quench and vibrations of the glass with PET-MAD, 6 runs (127 atoms): 986 to 2,256 s each on 4 vCPUs (AMD EPYC, Intel Xeon).", "r²SCAN relaxation of the glass in our DFT code, 6 runs (127 atoms): 187 to 671 s each on 16 vCPUs (AMD EPYC).", "levels of the glass in our DFT code, once with HSE06 and twice with dielectric-dependent PBE0, 6 runs (127 atoms): 265 to 367 s each on 16 vCPUs (AMD EPYC, Intel Xeon).", "melt and quench of the film with PET-MAD, 16 runs (147 atoms): 2,147 to 4,354 s each on 4 vCPUs (AMD EPYC).", "relaxation of the sheet on the film with PET-MAD and D3, 16 runs (183 atoms): 515 to 844 s each on 4 vCPUs (AMD EPYC).", "r²SCAN+rVV10 relaxation of the stack in our DFT code, 16 runs (183 atoms): 61 to 147 s each on 16 vCPUs (AMD EPYC, Intel Xeon)."]}